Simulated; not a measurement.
{"formula": "Rb3MgH5", "space_group": "I4/mcm", "property": "infrared spectrum", "method": {"name": "r²SCAN, from the harmonic vibrations at Γ and the Born charges", "program": "dft", "known_error": "In our tests of r²SCAN on 200 measured infrared and Raman lines of 41 crystals, half of the frequencies were within 1.6% and nine in ten within 7%, soft ones worst, but no intensity was compared with a measurement."}, "notes": ["By symmetry, the optical modes are 3A1g + 2B1g + 4B2g + 6Eg, seen in Raman spectra alone; 5A2u + 8Eu, seen in infrared spectra alone; and 2A1u + 3A2g + 3B1u + B2u, seen in neither.", "Only a few kinds of bond are examined in naming a mode's motion, so it may also stretch others.", "The lines are at their harmonic, transverse frequencies. Stability away from Γ wasn't calculated. Intensities are areas, averaged over directions and for a mole of the formula as it's written. A relative one has the largest as 100, and is null where symmetry forbids the line. Brackets give the direction of the field that is absorbed. Only the main shares of the kinetic energy are given.", "The remaining notes are on the crystal's structure and ground state.", "The gap in r²SCAN is typically 20 to 30% too narrow, by our tests."], "values": {"infrared_active_lines": 13, "strongest_line_cm-1": 549, "its_intensity_km_per_mol": 5481, "total_intensity_km_per_mol": 12010, "highest_polar_longitudinal_frequency_cm-1": 1311, "lines": [{"frequency_cm-1": 44, "symmetry": "Eg", "relative_intensity": null, "raman_active": true, "kinetic_energy": "Rb 99%"}, {"frequency_cm-1": 51, "symmetry": "A2g", "relative_intensity": null, "raman_active": false, "kinetic_energy": "Rb 100%"}, {"frequency_cm-1": 54, "symmetry": "Eu (⊥ c)", "relative_intensity": 0, "raman_active": false, "kinetic_energy": "Rb 99%"}, {"frequency_cm-1": 55, "symmetry": "Eg", "relative_intensity": null, "raman_active": true, "kinetic_energy": "Rb 89%"}, {"frequency_cm-1": 63, "symmetry": "B1g", "relative_intensity": null, "raman_active": true, "kinetic_energy": "Rb 100%"}, {"frequency_cm-1": 66, "symmetry": "B1u", "relative_intensity": null, "raman_active": false, "kinetic_energy": "Rb 100%"}, {"frequency_cm-1": 70, "symmetry": "A1g", "relative_intensity": null, "raman_active": true, "kinetic_energy": "Rb 100%"}, {"frequency_cm-1": 74, "symmetry": "A2u (∥ c)", "relative_intensity": 0, "raman_active": false, "kinetic_energy": "Rb 97%"}, {"frequency_cm-1": 81, "symmetry": "Eu (⊥ c)", "relative_intensity": 0, "raman_active": false, "kinetic_energy": "Rb 98%"}, {"frequency_cm-1": 81, "symmetry": "B2g", "relative_intensity": null, "raman_active": true, "kinetic_energy": "Rb 94%"}, {"frequency_cm-1": 87, "symmetry": "A2g", "relative_intensity": null, "raman_active": false, "kinetic_energy": "Rb 98%"}, {"frequency_cm-1": 140, "symmetry": "Eu (⊥ c)", "relative_intensity": 6, "raman_active": false, "kinetic_energy": "Mg 77%", "motion": "shifts MgH₄ groups"}, {"frequency_cm-1": 141, "symmetry": "Eg", "relative_intensity": null, "raman_active": true, "kinetic_energy": "Mg 78%", "motion": "shifts MgH₄ groups"}, {"frequency_cm-1": 156, "symmetry": "A2u (∥ c)", "relative_intensity": 4, "raman_active": false, "kinetic_energy": "Mg 74%", "motion": "shifts MgH₄ groups"}, {"frequency_cm-1": 180, "symmetry": "B2g", "relative_intensity": null, "raman_active": true, "kinetic_energy": "Mg 84%", "motion": "shifts MgH₄ groups"}, {"frequency_cm-1": 235, "symmetry": "Eu (⊥ c)", "relative_intensity": 0, "raman_active": false, "kinetic_energy": "H 99%", "motion": "turns MgH₄ groups"}, {"frequency_cm-1": 256, "symmetry": "B2u", "relative_intensity": null, "raman_active": false, "kinetic_energy": "H 100%", "motion": "turns MgH₄ groups"}, {"frequency_cm-1": 299, "symmetry": "A2g", "relative_intensity": null, "raman_active": false, "kinetic_energy": "H 98%", "motion": "turns MgH₄ groups"}, {"frequency_cm-1": 330, "symmetry": "Eg", "relative_intensity": null, "raman_active": true, "kinetic_energy": "H 98%", "motion": "turns MgH₄ groups"}, {"frequency_cm-1": 434, "symmetry": "A2u (∥ c)", "relative_intensity": 30, "raman_active": false, "kinetic_energy": "H 99%"}, {"frequency_cm-1": 446, "symmetry": "A1u", "relative_intensity": null, "raman_active": false, "kinetic_energy": "H 100%"}, {"frequency_cm-1": 549, "symmetry": "Eu (⊥ c)", "relative_intensity": 100, "raman_active": false, "kinetic_energy": "H 92%", "motion": "bends MgH₄ groups"}, {"frequency_cm-1": 552, "symmetry": "B1g", "relative_intensity": null, "raman_active": true, "kinetic_energy": "H 100%", "motion": "bends MgH₄ groups"}, {"frequency_cm-1": 573, "symmetry": "B1u", "relative_intensity": null, "raman_active": false, "kinetic_energy": "H 100%", "motion": "bends MgH₄ groups"}, {"frequency_cm-1": 574, "symmetry": "A2u (∥ c)", "relative_intensity": 22, "raman_active": false, "kinetic_energy": "H 90%", "motion": "bends MgH₄ groups"}, {"frequency_cm-1": 616, "symmetry": "Eu (⊥ c)", "relative_intensity": 4, "raman_active": false, "kinetic_energy": "H 99%"}, {"frequency_cm-1": 631, "symmetry": "Eg", "relative_intensity": null, "raman_active": true, "kinetic_energy": "H 93%", "motion": "bends MgH₄ groups"}, {"frequency_cm-1": 662, "symmetry": "B2g", "relative_intensity": null, "raman_active": true, "kinetic_energy": "H 93%", "motion": "bends MgH₄ groups"}, {"frequency_cm-1": 673, "symmetry": "A1u", "relative_intensity": null, "raman_active": false, "kinetic_energy": "H 100%", "motion": "bends MgH₄ groups"}, {"frequency_cm-1": 685, "symmetry": "A1g", "relative_intensity": null, "raman_active": true, "kinetic_energy": "H 100%", "motion": "bends MgH₄ groups"}, {"frequency_cm-1": 693, "symmetry": "Eu (⊥ c)", "relative_intensity": 1, "raman_active": false, "kinetic_energy": "H 99%"}, {"frequency_cm-1": 1242, "symmetry": "Eg", "relative_intensity": null, "raman_active": true, "kinetic_energy": "H 97%", "motion": "stretches Mg–H antisymmetrically"}, {"frequency_cm-1": 1258, "symmetry": "Eu (⊥ c)", "relative_intensity": 32, "raman_active": false, "kinetic_energy": "H 97%", "motion": "stretches Mg–H antisymmetrically"}, {"frequency_cm-1": 1259, "symmetry": "A2u (∥ c)", "relative_intensity": 20, "raman_active": false, "kinetic_energy": "H 97%", "motion": "stretches Mg–H antisymmetrically"}, {"frequency_cm-1": 1269, "symmetry": "B2g", "relative_intensity": null, "raman_active": true, "kinetic_energy": "H 97%", "motion": "stretches Mg–H antisymmetrically"}, {"frequency_cm-1": 1357, "symmetry": "A1g", "relative_intensity": null, "raman_active": true, "kinetic_energy": "H 100%", "motion": "stretches Mg–H symmetrically"}, {"frequency_cm-1": 1363, "symmetry": "B1u", "relative_intensity": null, "raman_active": false, "kinetic_energy": "H 100%", "motion": "stretches Mg–H symmetrically"}]}, "structure": {"cell": {"a": 7.885, "c": 12.296}, "sites": [["Rb", "4a", 0, 0, 0.25], ["Rb", "8h", 0.1794, 0.6794, 0], ["Mg", "4b", 0, 0.5, 0.25], ["H", "4c", 0, 0, 0], ["H", "16l", 0.1308, 0.6308, 0.3418]], "relaxed_in": "r²SCAN", "starting_structure": "a calculated one from the Materials Project"}, "ground_state": {"method": "r²SCAN", "program": "dft", "energy_above_hull_meV_per_atom": 15, "magnetic_order": "none"}, "notes_on_the_results": {"notes": ["The Born charges, as means over directions and each element's atoms, are 1.06 for Rb, 1.28 for Mg and −0.89 for H."]}, "run_times": {"this_property": ["r²SCAN DFPT Γ-point phonons, permittivity and Born charges with their ground state (18 atoms, 3×3×3 k-mesh, further k-points of its own for the field's response): 29 s on 16 vCPUs (Intel Xeon)."]}}